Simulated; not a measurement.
{"material": "amorphous SiO₂/largely crystalline HfO₂ with an oxide layer of 75% Ga and 25% Sc", "family": "dipole layers between amorphous silica and largely crystalline hafnia", "design": {"dopant": "Sc", "codopant": "Ga", "share": 75}, "added_cations_1e14_per_cm2": {"Ga": 5.44, "Sc": 1.81}, "method": "Learned potentials made this structure. NEP89 quenched the two films, and PET-MAD relaxed them, and then, with every mass set to 25 u, melted the middle of the stack at 5000 K, held it at 3200 K for 4.5 ps, cooled it to 1400 K in 9 ps and then to 100 K, and relaxed it. r²SCAN at 500 eV (PAW, Γ point, dipole correction) then relaxed it for up to 12 steps, towards 0.12 eV/Å. Atoms tagged 0 stayed where the potentials put them, and those tagged 2 moved as one body. The undoped stacks' and crystalline oxides' values were calculated beforehand in the DFT code, with the same PAW files. A threshold shift is the vacuum step of a blank, which is the same stack with a layer of HfO₂, less this stack's.", "check_against_measurements": "This method missed its check: for six elements, differences between mean shifts were 0.32 V off, where 0.25 was allowed and predicting no change gives 0.44. That supports a large change's direction, and not its size. The other quantities are unchecked. No measured shift was compared for Ga. Measured with Sc alone, in other stacks: −0.05 V for a whole film of its oxide, with fixed charge taken out (Adachi et al., ECS Transactions 11(4), 157, 2007).", "limits": "There is no silicon channel, gate metal or fixed charge, and the layer was put at the interface by hand. The potentials have no explicit long-range electrostatics. PET-MAD's energies favour large dipoles more than r²SCAN's do, so it probably exaggerates differences between layers. The slab's free faces can set its gap. The melt's height is fixed by an assumed volume for each oxide, which the added thickness mostly repeats.", "note": "This is one small glass. Its step scatters from glass to glass by 0.6 to 1.2 V, depending on the layer, so only the mean of many is a prediction. A state's shares are as the DFT code divides it among the atoms, and another division would give other shares.", "zero_of_the_shifts": "The blank only adds HfO₂ to HfO₂, which should shift nothing, yet its vacuum step lies 0.26 ± 0.05 V from that of the stack with no layer, for an unknown cause. So the zero of these shifts is unsure by about that much, and those from the blank were mostly more negative than the measured ones.", "threshold_shift_of_all_cells_V": {"mean": 0.043, "standard_error": 0.068, "cells": 127, "mean_from_the_stack_with_no_layer": 0.308}, "r2SCAN": {"vacuum_step_hafnia_less_silica_eV": -1.815, "slab_gap_eV": 4.207, "highest_filled_state_shares": {"Si": 0.01, "O": 0.94, "Hf": 0.01, "Ga": 0.04, "Sc": 0.0}, "lowest_empty_state_shares": {"Si": 0.01, "O": 0.45, "Hf": 0.33, "Ga": 0.11, "Sc": 0.09}, "threshold_shift_V": -0.267, "largest_force_left_eV_per_angstrom": 0.114, "dopants": {"Ga": {"effective_coordination_number": 3.85, "oxygen_bond_angstrom": 1.856, "share_of_its_oxygens_on_Si": 0.25, "share_of_its_oxygens_on_Hf": 0.6}, "Sc": {"effective_coordination_number": 4.9, "oxygen_bond_angstrom": 2.079, "share_of_its_oxygens_on_Si": 0.0, "share_of_its_oxygens_on_Hf": 0.8}}, "Si_O_Si_bridges": 43, "oxygens_on_one_Si": 10, "O_O_bonds": 0}, "structure_from_the_learned_potentials": {"cell_angstrom": [10.5, 10.5, 29.0], "elements": "Si Si Si O O Si O Si O O O O O Si O Si O Si O O O Si O O Si O O O O O Si Si Si O Si Si O Si O O O O Si O Si O O O O O Si Si O O O Si Si O O O Si O O Si O O O O O O O O Hf O O O Hf O O O O O O O O O O O Hf Hf O O O O Hf O Hf Hf Hf Hf Hf O O O O Hf O Hf O Hf Hf O O O O Hf O O Hf O Hf Hf Hf O O Hf Hf O Hf Hf O O O O Hf O O O O O O O O O Ga Ga O O O Ga O O O O O O Ga Ga O Sc O Sc Ga O", "tags": "10000010011110101010001000001111110011000001101000111111111011110110100012221221221222211111122111212121121212221121112221122111221221211122122111111111111111111111", "positions_angstrom": [[3.56, 6.036, 12.16], [4.351, 6.326, 9.01], [2.448, 8.462, 8.161], [2.838, 4.144, 6.321], [7.627, 9.33, 5.463], [5.653, 1.527, 7.911], [5.07, 0.884, 9.23], [7.677, 0.293, 6.158], [6.146, 0.677, 6.591], [0.374, 4.129, 12.622], [6.514, 2.654, 14.682], [3.869, 6.309, 10.568], [2.438, 7.0, 12.817], [7.079, 5.138, 6.264], [5.644, 9.292, 13.24], [1.261, 4.443, 6.571], [1.725, 3.454, 10.476], [0.442, 7.311, 6.512], [5.339, 9.312, 10.624], [1.574, 8.473, 6.778], [0.241, 3.421, 5.77], [9.214, 2.897, 6.086], [9.746, 7.73, 10.644], [8.537, 1.519, 5.427], [8.112, 7.9, 6.094], [5.745, 7.101, 8.852], [7.882, 7.853, 7.714], [10.353, 6.924, 7.963], [9.706, 4.194, 10.257], [1.815, 10.035, 12.983], [0.329, 7.282, 9.524], [8.657, 1.18, 11.574], [8.494, 6.987, 11.364], [1.052, 5.99, 10.164], [7.291, 6.694, 8.704], [4.309, 4.074, 7.0], [7.511, 8.17, 11.875], [8.911, 1.109, 19.01], [3.362, 9.729, 8.509], [4.557, 2.524, 7.312], [8.149, 4.062, 5.702], [8.451, 0.153, 7.576], [8.473, 1.536, 8.444], [7.221, 0.384, 11.878], [4.189, 10.223, 9.85], [7.405, 5.312, 7.855], [1.397, 8.467, 9.4], [3.285, 7.091, 8.076], [7.002, 2.208, 8.514], [9.685, 7.836, 5.659], [6.44, 9.417, 11.833], [9.433, 4.161, 11.867], [7.783, 6.259, 10.134], [3.081, 4.494, 12.405], [8.615, 2.753, 12.116], [0.236, 10.005, 13.396], [2.809, 0.69, 12.424], [8.943, 1.2, 9.97], [0.098, 0.13, 14.893], [4.376, 4.826, 8.434], [1.82, 3.542, 12.107], [4.949, 6.27, 12.958], [1.933, 2.033, 12.588], [0.73, 4.463, 9.736], [0.984, 4.418, 8.191], [3.105, 0.269, 10.887], [4.189, 0.994, 13.163], [9.368, 2.627, 7.684], [9.8, 0.314, 12.331], [7.318, 6.586, 5.529], [1.026, 5.926, 5.933], [5.529, 4.662, 6.074], [1.618, 9.673, 19.377], [3.81, 6.385, 21.75], [6.297, 1.139, 23.51], [3.81, 9.884, 21.752], [6.708, 3.011, 19.519], [6.339, 6.385, 21.553], [1.092, 6.381, 21.574], [5.254, 4.614, 19.854], [6.296, 4.636, 23.507], [3.497, 1.131, 23.57], [5.194, 1.113, 19.819], [8.736, 8.133, 23.573], [1.051, 4.632, 23.53], [6.297, 8.141, 23.503], [9.066, 2.878, 21.758], [3.087, 2.8, 17.776], [6.625, 9.845, 19.562], [3.331, 7.792, 17.162], [5.268, 8.261, 19.967], [2.112, 3.66, 15.043], [4.729, 4.426, 16.136], [6.338, 9.892, 21.549], [2.348, 6.382, 23.153], [8.435, 10.205, 18.31], [1.23, 6.218, 19.411], [9.228, 4.487, 18.095], [10.184, 1.13, 22.053], [6.713, 8.738, 16.32], [7.589, 9.883, 23.138], [1.806, 8.129, 15.715], [1.093, 9.883, 21.572], [5.855, 2.799, 17.769], [10.42, 4.481, 19.898], [2.348, 2.88, 23.153], [2.491, 4.611, 19.624], [10.181, 4.63, 22.056], [7.813, 8.164, 19.891], [7.589, 6.383, 23.14], [2.348, 9.882, 23.154], [9.066, 9.881, 21.756], [0.076, 8.106, 19.958], [2.448, 1.064, 19.443], [6.341, 2.881, 21.55], [1.483, 2.915, 19.286], [0.373, 9.512, 17.849], [10.377, 1.174, 19.708], [7.589, 2.879, 23.139], [3.496, 8.132, 23.569], [4.928, 4.634, 22.034], [4.149, 0.967, 18.061], [6.335, 6.608, 19.39], [1.094, 2.876, 21.571], [3.812, 2.883, 21.754], [9.21, 8.204, 18.405], [5.694, 0.924, 14.452], [5.728, 9.942, 17.756], [4.927, 8.136, 22.032], [4.929, 1.134, 22.033], [3.079, 9.755, 17.796], [1.052, 8.134, 23.53], [8.735, 4.629, 23.571], [7.672, 4.828, 19.32], [10.182, 8.132, 22.055], [7.403, 7.293, 17.683], [2.326, 5.889, 17.33], [4.787, 8.19, 15.712], [1.053, 1.134, 23.53], [8.739, 1.129, 23.572], [0.23, 5.921, 15.067], [9.066, 6.382, 21.761], [3.495, 4.634, 23.568], [7.072, 7.29, 14.81], [3.556, 3.0, 15.809], [1.29, 4.805, 16.143], [4.806, 6.569, 18.016], [10.123, 6.348, 18.041], [8.803, 5.666, 12.342], [0.293, 9.252, 16.014], [4.339, 1.314, 15.944], [7.078, 10.319, 15.32], [8.574, 2.517, 18.261], [8.062, 4.734, 16.372], [7.699, 1.175, 20.096], [2.47, 7.802, 19.147], [1.231, 7.241, 14.104], [5.422, 7.603, 14.007], [9.164, 8.294, 16.265], [8.747, 6.474, 15.403], [10.383, 8.396, 13.57], [4.047, 4.687, 18.158], [6.452, 3.712, 16.132], [0.53, 3.672, 17.53]]}, "structure_after_r2SCAN": {"cell_angstrom": [10.5, 10.5, 29.0], "elements": "Si Si Si O O Si O Si O O O O O Si O Si O Si O O O Si O O Si O O O O O Si Si Si O Si Si O Si O O O O Si O Si O O O O O Si Si O O O Si Si O O O Si O O Si O O O O O O O O Hf O O O Hf O O O O O O O O O O O Hf Hf O O O O Hf O Hf Hf Hf Hf Hf O O O O Hf O Hf O Hf Hf O O O O Hf O O Hf O Hf Hf Hf O O Hf Hf O Hf Hf O O O O Hf O O O O O O O O O Ga Ga O O O Ga O O O O O O Ga Ga O Sc O Sc Ga O", "tags": "10000010011110101010001000001111110011000001101000111111111011110110100012221221221222211111122111212121121212221121112221122111221221211122122111111111111111111111", "positions_angstrom": [[3.603, 6.042, 12.153], [4.351, 6.326, 9.01], [2.448, 8.462, 8.161], [2.838, 4.144, 6.321], [7.627, 9.33, 5.463], [5.653, 1.527, 7.911], [5.077, 0.892, 9.23], [7.677, 0.293, 6.158], [6.146, 0.677, 6.591], [0.388, 4.141, 12.614], [6.586, 2.681, 14.566], [3.884, 6.318, 10.565], [2.493, 7.024, 12.792], [7.079, 5.138, 6.264], [5.663, 9.288, 13.222], [1.261, 4.443, 6.571], [1.738, 3.474, 10.478], [0.442, 7.311, 6.512], [5.33, 9.331, 10.62], [1.574, 8.473, 6.778], [0.241, 3.421, 5.77], [9.214, 2.897, 6.086], [9.742, 7.75, 10.629], [8.537, 1.519, 5.427], [8.112, 7.9, 6.094], [5.745, 7.101, 8.852], [7.882, 7.853, 7.714], [10.353, 6.924, 7.963], [9.714, 4.189, 10.251], [1.84, 10.058, 12.941], [0.327, 7.288, 9.518], [8.662, 1.197, 11.57], [8.502, 6.996, 11.352], [1.042, 5.998, 10.17], [7.291, 6.694, 8.704], [4.309, 4.074, 7.0], [7.513, 8.185, 11.842], [9.063, 1.109, 18.955], [3.362, 9.729, 8.509], [4.557, 2.524, 7.312], [8.149, 4.062, 5.702], [8.451, 0.153, 7.576], [8.473, 1.536, 8.444], [7.218, 0.406, 11.89], [4.186, 10.238, 9.838], [7.405, 5.312, 7.855], [1.401, 8.468, 9.4], [3.285, 7.091, 8.076], [7.002, 2.208, 8.514], [9.685, 7.836, 5.659], [6.444, 9.429, 11.812], [9.445, 4.171, 11.859], [7.793, 6.263, 10.129], [3.11, 4.509, 12.397], [8.629, 2.761, 12.115], [0.266, 10.035, 13.364], [2.827, 0.718, 12.39], [8.94, 1.2, 9.97], [0.155, 0.177, 14.853], [4.376, 4.826, 8.434], [1.842, 3.564, 12.107], [5.001, 6.257, 12.944], [1.958, 2.058, 12.59], [0.735, 4.47, 9.733], [0.984, 4.418, 8.191], [3.098, 0.312, 10.848], [4.22, 0.996, 13.114], [9.368, 2.627, 7.684], [9.805, 0.324, 12.312], [7.318, 6.586, 5.529], [1.026, 5.926, 5.933], [5.529, 4.662, 6.074], [1.763, 9.695, 19.299], [3.979, 6.387, 21.671], [6.466, 1.141, 23.43], [3.979, 9.886, 21.673], [6.859, 3.006, 19.437], [6.508, 6.387, 21.474], [1.261, 6.383, 21.494], [5.407, 4.596, 19.767], [6.465, 4.638, 23.428], [3.667, 1.133, 23.491], [5.355, 1.122, 19.741], [8.906, 8.135, 23.494], [1.221, 4.634, 23.451], [6.466, 8.143, 23.424], [9.235, 2.88, 21.679], [3.231, 2.817, 17.709], [6.773, 9.856, 19.483], [3.458, 7.809, 17.096], [5.43, 8.268, 19.888], [2.246, 3.69, 14.983], [4.867, 4.424, 16.092], [6.508, 9.894, 21.47], [2.518, 6.384, 23.074], [8.572, 10.217, 18.241], [1.374, 6.228, 19.327], [9.364, 4.489, 18.024], [10.353, 1.132, 21.974], [6.862, 8.782, 16.242], [7.759, 9.885, 23.058], [1.916, 8.167, 15.667], [1.262, 9.885, 21.493], [6.03, 2.748, 17.681], [10.571, 4.489, 19.821], [2.517, 2.882, 23.074], [2.639, 4.625, 19.553], [10.35, 4.632, 21.976], [7.961, 8.169, 19.802], [7.759, 6.385, 23.061], [2.518, 9.884, 23.074], [9.235, 9.883, 21.677], [0.227, 8.11, 19.881], [2.609, 1.081, 19.374], [6.51, 2.883, 21.471], [1.639, 2.929, 19.211], [0.509, 9.521, 17.783], [10.535, 1.159, 19.638], [7.758, 2.881, 23.06], [3.666, 8.134, 23.49], [5.097, 4.636, 21.955], [4.298, 0.976, 17.984], [6.488, 6.608, 19.3], [1.263, 2.878, 21.492], [3.981, 2.885, 21.675], [9.358, 8.206, 18.336], [5.782, 0.948, 14.337], [5.863, 9.946, 17.687], [5.096, 8.138, 21.952], [5.098, 1.136, 21.954], [3.214, 9.769, 17.731], [1.222, 8.136, 23.451], [8.905, 4.631, 23.492], [7.825, 4.833, 19.257], [10.351, 8.134, 21.976], [7.55, 7.288, 17.586], [2.456, 5.908, 17.263], [4.925, 8.188, 15.682], [1.222, 1.136, 23.451], [8.908, 1.131, 23.493], [0.32, 5.952, 15.048], [9.236, 6.384, 21.682], [3.665, 4.636, 23.489], [7.193, 7.308, 14.739], [3.683, 3.015, 15.749], [1.411, 4.827, 16.075], [4.941, 6.574, 17.961], [10.255, 6.352, 17.961], [8.817, 5.676, 12.327], [0.406, 9.293, 15.954], [4.458, 1.319, 15.868], [7.159, 10.358, 15.221], [8.735, 2.524, 18.222], [8.175, 4.717, 16.317], [7.864, 1.175, 20.052], [2.611, 7.814, 19.078], [1.297, 7.278, 14.075], [5.52, 7.586, 13.975], [9.268, 8.342, 16.203], [8.839, 6.492, 15.406], [10.436, 8.424, 13.555], [4.181, 4.711, 18.094], [6.581, 3.69, 16.056], [0.678, 3.693, 17.462]]}, "run_times": ["melt and quench of 2 cells with the learned potential PET-MAD, 64 runs (164 atoms): 2,055 to 5,384 s each on 4 vCPUs (AMD EPYC, Intel Xeon).", "r²SCAN relaxation, 128 runs (164 atoms): 103 to 858 s each on 16 vCPUs (AMD EPYC, Intel Xeon).", "HSE06 single point, 4 runs (164 atoms): 388 to 704 s each on 16 vCPUs (AMD EPYC, Intel Xeon)."]}